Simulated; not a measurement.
{"formula": "CaPtInSn", "space_group": "Cmc2_1", "property": "plasma frequency and Fermi velocity", "method": {"name": "r²SCAN", "program": "The DFT code and BoltzTraP2 26.3.1", "known_error": "In our tests on 28 metals, its plasma frequencies missed the measured ones by 13% in the median and were mostly too high, most of all in the magnets Fe and FeSn, at 1.7 and 2.6 times the measured."}, "notes": ["BoltzTraP2 interpolated the bands from 228 irreducible k-points. The sums over the Fermi surface are at 300 K, without spin–orbit coupling. The plasma frequency is Drude's, unscreened. All electrons are taken to have one mean free path λ, which isn't calculated. Correlations that make electrons heavier are left out."], "structure": {"cell": {"a": 4.446, "b": 10.789, "c": 7.543}, "sites": [["Ca", "4a", 0, 0.0705, 0], ["Pt", "4a", 0, 0.2109, 0.4976], ["In", "4a", 0, 0.3618, 0.2002], ["Sn", "4a", 0, 0.356, 0.7975]], "relaxed_in": "r²SCAN", "starting_structure": "a calculated one from the Open Quantum Materials Database"}, "values": {"plasma_frequency_eV": 4.2, "rms_fermi_velocity_1e5_m_per_s": 7.49, "resistivity_times_mean_free_path_1e-16_ohm_m2": 22.2, "lowest_plasma_frequency_eV": 3.85, "highest_plasma_frequency_eV": 4.79, "resistivity_times_mean_free_path_along_best_axis_1e-16_ohm_m2": 17.1, "resistivity_times_mean_free_path_along_worst_axis_1e-16_ohm_m2": 27.8}, "ground_state": {"method": "r²SCAN", "program": "dft", "energy_above_hull_meV_per_atom": 0, "magnetic_order": "none"}, "notes_on_the_results": {"notes": ["The plasma frequency is 4.79 eV along a, 3.88 along c and 3.85 along b, with a root mean square of 4.20. On their own k-mesh, these sums have 0.27 states per eV and atom at the Fermi level.", "The resistivity times λ is 17.1 × 10⁻¹⁶ Ω m² along a, 24.5 along b and 27.8 along c, with a harmonic mean of 22.2."]}, "run_times": {"this_property": ["r²SCAN single point with band energies (8 atoms, 240 k-points, bands at 90 k-points): 45 s on 4 vCPUs (AMD EPYC).", "r²SCAN single point with band energies, 2 runs (8 atoms, 240 k-points): 16 s (bands at 228 k-points) and 23 s (bands at 320 k-points) on 16 vCPUs (AMD EPYC).", "BoltzTraP2, band interpolation and Boltzmann transport, 2 runs (8 atoms, 5 bands): 8 s (90 irreducible k-points) and 9 s (228 irreducible k-points) on 4 vCPUs (Intel Xeon).", "Together these used 15 vCPU-minutes."]}}